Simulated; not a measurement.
{"material": "amorphous Ta₂O₅", "defect": "Lu in place of Ta", "method": "These results are calculated by density functional theory, in the hybrid HSE06 unless a key names another functional. The film is modelled by 6 periodic cells, with no surface, which were chosen from 8 for a low energy and a wide gap. First the learned potential PET-MAD-S 1.6 quenched them from the melt at about 70 K/ps, with springs to keep hot anions from pairing. r²SCAN then aged each by keeping whichever of over 100 local disturbances lowered it, and r²SCAN+rVV10 relaxed it to zero stress. Plain r²SCAN then relaxed its atoms once more. Each site is a random Ta atom of a cell. The film only relaxes about the defect, and isn't melted or annealed with it, so an impurity that was there during growth may be bonded otherwise. Our plane-wave PAW DFT code relaxed each charge at fixed volume and spin, first in r²SCAN (500 eV) from distorted starts and from the neighbouring charges' structures, and then in HSE06 (450 eV) from the best of those, at Γ. Spin–orbit coupling and zero-point motion are left out. Charged cells have Kumagai and Oba's correction, and vertical levels that of Gake et al., both in our own code, with the film's dielectric constants from perturbation theory in r²SCAN, at Γ in one to three of its cells.", "known_error": "In our tests, mostly on vacancies, H and main-group guests in oxides and nitrides, a site's thermodynamic level in HSE06 moved by 0.05 eV in VASP at the same structures (root mean square), by 0.2 in a cell four times as large, and by 0.2 with 60% more starts, which moved a mean of six sites by 0.1. Most hardly moved, and a few by 1 eV or more. Those starts moved HSE06's vertical levels by 0.4 eV, and formation energies in both HSE06 and r²SCAN by 0.2, apart from two sites in Si₃N₄. Where we compared them, HSE06's gaps of such cells lay from about 1.5 eV under measured ones (SiO₂ and AlN) to about 1 over (Nb₂O₅), so whether a level near an edge is in a real film's gap isn't settled.", "check_against_measurements": "In HSE06, eleven vertical levels in amorphous oxides were 0.9 eV from measured absorption, photoemission and detrapping energies (root mean square), which misses our bar of 0.6, though an absorption also has the attraction that these leave out. The error in a change was 1.2 eV, against 2.1 for predicting none. HSE06's thermodynamic levels in two silicate glasses failed against redox potentials in melts: under 80% of pairs were in order, and changes were worse than predicting none. A melt compensates each charge and these cells don't, and the errors follow the defect's charge, by about 1 eV for each unit.", "definitions": "A level is the Fermi level at which two relaxed charges are equal in energy, whatever barrier lies between them. A vertical level keeps the atoms of its first charge, and has no attraction between electron and hole. Each method's edges are its own highest filled and lowest empty levels of the same cell with nothing added. They can be tail states, and they and the film's own traps can lie on the miscoordinated atoms that a fast quench leaves. U is the level at which a charge gains an electron less that at which it loses one. It is given only at sites where every carrier is on or beside the defect, and the spin on the Lu changes in both steps with no bond between anions made or broken, so its mean needn't be the difference of the mean levels. A carrier counts as spread if under about half of it lies in a sphere of 15 atoms' volume. So small a cell can't hold a shallow, hydrogen-like state. A state with no unpaired electron is spin-restricted. Each method has its own state of each charge, which is the lowest that it found, except that one with a spread carrier has to be 0.7 eV lower to count, and one with a carrier trapped elsewhere 0.5 eV. Charges that weren't tried can be lower, as the film itself can trap further carriers. A bond is any contact within 0.45 Å of the covalent radii's sum that no third atom bridges at over 80°. Formation energies have the Fermi level at the method's own valence edge, and exchange atoms with hcp Lu and bcc Ta. They leave out what the glass itself gained, where undoing the defect shows a gain. If the Lu held all the change, its formal valence would be the charge plus 5. An atom's spin or share is that in its Voronoi cell.", "charges_tried": ["0", "−1", "−2"], "site": "3 of 6", "place_angstrom": [8.75, 0.09, 3.91], "bonds_of_the_Ta_that_was_there_in_r2scan": "O at 1.87, O at 1.87, O at 1.91, O at 1.92, O at 1.98 Å", "the_host_cells_atoms_by_number_of_bonds_in_r2scan": {"O": {"2": 53, "3": 22}, "Ta": {"5": 11, "6": 16, "7": 3}}, "structure_before_relaxing_made_from_the_r2scan_host": {"lattice_angstrom": [[11.624, -0.407, 0.183], [-0.397, 11.579, -0.076], [0.184, -0.077, 10.814]], "positions_angstrom": {"O1": [2.91, 5.74, 5.23], "O2": [9.47, 3.87, 9.41], "O3": [9.46, 6.57, 5.04], "O4": [4.05, 11.35, 11.11], "O5": [1.87, 8.79, 4.01], "O6": [4.8, 4.68, 3.79], "O7": [8.58, 9.22, 6.25], "O8": [9.9, 10.97, 2.96], "O9": [0.18, 5.49, 5.6], "O10": [2.19, 9.93, 1.69], "O11": [-0.23, 8.32, 6.18], "O12": [9.39, 3.57, 1.46], "O13": [-0.16, 4.14, 3.32], "O14": [2.23, 11.22, 5.72], "O15": [3.24, 1.93, 1.43], "O16": [4.48, 6.99, 6.96], "O17": [4.44, 8.81, 9.88], "O18": [5.48, 8.97, 5.09], "O19": [1.56, 3.87, 1.14], "O20": [4.92, 6.21, 9.63], "O21": [5.24, 0.93, 8.6], "O22": [9.74, 9.31, 0.92], "O23": [8.48, 1.84, 3.33], "O24": [10.16, 2.31, 7.24], "O25": [7.59, 8.34, 3.46], "O26": [4.18, 1.59, 3.75], "O27": [10.09, -0.37, 7.92], "O28": [4.41, 3.44, 9.27], "O29": [1.49, 6.33, 2.96], "O30": [11.2, 1.51, 1.53], "O31": [-0.09, 6.08, 8.19], "O32": [5.13, 4.33, 6.66], "O33": [-0.27, 8.4, 2.58], "O34": [5.94, 2.55, 2.35], "O35": [7.23, 10.84, 2.43], "O36": [6.73, 3.68, 8.77], "O37": [1.76, 13.21, -1.05], "O38": [2.32, 7.27, 9.05], "O39": [6.88, 7.98, 7.79], "O40": [6.9, 8.16, 10.64], "O41": [7.65, 4.67, 3.51], "O42": [7.25, 4.02, 0.59], "O43": [9.58, 0.05, 10.85], "O44": [4.47, 10.83, 3.06], "O45": [11.07, 4.9, 0.4], "O46": [9.02, 6.4, 2.07], "O47": [0.69, 7.58, 11.17], "O48": [9.08, 4.74, 6.98], "O49": [2.39, 8.75, 6.8], "O50": [6.99, 10.84, 4.9], "O51": [8.37, 1.56, 9.04], "O52": [4.29, 4.05, 0.85], "O53": [3.9, 2.04, 6.41], "O54": [9.53, 7.35, 7.84], "O55": [-0.35, 10.74, 5.89], "O56": [5.95, 5.96, 11.87], "O57": [0.88, 0.93, 7.91], "O58": [3.18, -1.08, 8.9], "O59": [7.08, 11.04, 7.51], "O60": [3.07, 7.34, 1.13], "O61": [5.25, 8.53, 2.11], "O62": [0.72, -0.31, 0.19], "O63": [7.61, 5.75, 9.79], "O64": [0.04, 9.92, 8.49], "O65": [0.96, 2.04, 5.49], "O66": [4.92, 9.73, 7.63], "O67": [6.52, 6.42, 5.03], "O68": [2.02, 0.41, 3.39], "O69": [6.92, -0.78, 10.13], "O70": [1.96, 4.55, 9.61], "O71": [7.03, 2.34, 6.74], "O72": [9.84, 0.5, 5.37], "O73": [8.9, 9.35, 9.11], "O74": [9.72, 6.78, 10.38], "O75": [2.49, 3.43, 3.85], "Ta76": [10.29, 7.63, 1.27], "Ta77": [10.3, 11.22, 1.13], "Ta78": [0.98, 6.12, 9.67], "Ta79": [5.81, 4.73, 10.26], "Ta80": [4.82, 5.68, 5.52], "Ta81": [10.14, 9.24, 7.38], "Ta82": [10.43, 6.03, 6.7], "Ta83": [1.26, 9.54, 5.57], "Ta84": [11.37, 3.35, 1.74], "Ta85": [1.44, 5.05, 4.26], "Ta86": [9.15, 4.9, 10.83], "Ta87": [5.32, 2.56, 7.62], "Ta88": [5.12, -0.74, 9.55], "Ta89": [1.64, 8.18, 2.1], "Ta90": [2.95, 3.08, 10.59], "Ta91": [7.98, 7.63, 9.27], "Ta92": [4.91, 7.6, 0.51], "Ta93": [6.03, 9.7, 3.36], "Ta94": [8.53, -0.27, 9.2], "Ta95": [7.65, 3.27, 2.39], "Ta96": [1.54, -0.26, 9.19], "Ta97": [6.67, 9.5, 6.53], "Ta98": [4.18, 3.25, 2.73], "Ta99": [2.67, 1.37, 5.02], "Ta100": [3.47, 0.06, 2.2], "Ta101": [11.16, 0.83, 6.7], "Ta102": [8.04, 6.6, 3.88], "Ta103": [8.47, 3.08, 7.84], "Ta104": [3.69, 8.22, 8.07], "Lu105": [8.75, 0.09, 3.91]}}, "gap_in_hse06_ev": 4.79, "gap_in_r2scan_ev": 3.71, "levels": [{"charges": "0/−1", "above_valence_edge_in_hse06_ev": 1.97, "below_conduction_edge_in_hse06_ev": 2.83, "above_valence_edge_in_r2scan_ev": 1.07, "notes_on_hse06": ["Here the spin changes on the atoms beside the Lu, and hardly on the Lu itself."]}, {"charges": "−1/−2", "above_valence_edge_in_hse06_ev": 1.57, "below_conduction_edge_in_hse06_ev": 3.22, "above_valence_edge_in_r2scan_ev": 0.83, "notes_on_hse06": ["Here the spin changes on the atoms beside the Lu, and hardly on the Lu itself."]}, {"charges": "0/−2", "above_valence_edge_in_hse06_ev": 1.77, "below_conduction_edge_in_hse06_ev": 3.02, "above_valence_edge_in_r2scan_ev": 0.95}], "vertical_levels": [{"from_charge": "−1", "to_charge": "−2", "above_valence_edge_in_hse06_ev": 3.35, "below_conduction_edge_in_hse06_ev": 1.44}, {"from_charge": "−2", "to_charge": "−1", "above_valence_edge_in_hse06_ev": 0.15, "below_conduction_edge_in_hse06_ev": 4.64}], "states_in_hse06": [{"charge": "0", "unpaired_electrons": 0, "carriers": "on or beside the defect", "lowest_of_the_charges_tried_at_fermi_levels": "below 1.77 eV", "formation_energy_in_r2scan_ev": 3.15, "bonds_of_the_added_Lu": "O at 2.00, O at 2.10, O at 2.13, O at 2.17, O at 2.42, O at 2.94 Å", "new_bonds_between_anions": ["O25–O35 at 1.44 Å"], "other_minima": [{"uncorrected_energy_over_this_in_hse06_ev": 0.19, "unpaired_electrons": 0}, {"uncorrected_energy_over_this_in_hse06_ev": 0.3, "unpaired_electrons": 0}, {"uncorrected_energy_over_this_in_hse06_ev": 0.9, "unpaired_electrons": 2}], "unpaired_electrons_tried_in_either_method": [0, 2], "starts": {"HSE06": 4, "r²SCAN": 18}, "largest_force_ev_per_angstrom": 0.032, "relaxed_positions_of_atoms_that_moved_over_0.15_angstrom": {"O8": [10.21, 10.89, 2.86], "O18": [5.21, 8.68, 5.18], "O22": [9.9, 9.32, 0.79], "O23": [8.37, 1.42, 2.88], "O24": [10.23, 2.38, 7.4], "O25": [7.45, 8.29, 3.68], "O30": [11.22, 1.59, 1.37], "O35": [7.61, 9.41, 2.79], "O41": [7.91, 4.42, 3.66], "O43": [9.48, -0.03, 10.94], "O50": [6.62, 10.7, 4.89], "O61": [5.16, 8.4, 2.16], "O65": [1.06, 2.12, 5.6], "O72": [10.03, 0.84, 5.31], "Ta93": [5.68, 9.49, 3.59], "Ta95": [7.74, 3.05, 2.39], "Ta102": [8.08, 6.32, 3.88], "Lu105": [8.89, -0.26, 4.07]}}, {"charge": "−1", "unpaired_electrons": 1, "carriers": "on or beside the defect", "formation_energy_in_r2scan_ev": 4.22, "correction_included_in_hse06_ev": 0.03, "bonds_of_the_added_Lu": "O at 2.03, O at 2.10, O at 2.10, O at 2.14, O at 2.32 Å", "atoms_with_most_spin": [{"atom": "O35", "spin": 0.91, "from_the_added_atom_angstrom": 2.3, "bonds": "Ta at 2.04, Lu at 2.32 Å"}], "other_minima": [{"uncorrected_energy_over_this_in_hse06_ev": 0.29, "unpaired_electrons": 1}, {"uncorrected_energy_over_this_in_hse06_ev": 2.6, "unpaired_electrons": 1, "carriers": "some trapped elsewhere in the film"}], "unpaired_electrons_tried_in_either_method": [1], "starts": {"HSE06": 5, "r²SCAN": 14}, "largest_force_ev_per_angstrom": 0.023, "relaxed_positions_of_atoms_that_moved_over_0.15_angstrom": {"O8": [10.1, 10.83, 2.89], "O18": [5.35, 8.66, 5.15], "O23": [8.41, 1.63, 3.06], "O24": [10.23, 2.38, 7.41], "O35": [7.18, 10.43, 2.35], "O41": [7.81, 4.56, 3.6], "O50": [6.65, 10.7, 4.93], "O61": [5.06, 8.37, 2.18], "O65": [1.11, 2.13, 5.65], "O72": [10.15, 0.88, 5.26], "Ta93": [5.82, 9.46, 3.51], "Lu105": [8.83, -0.14, 4.1]}}, {"charge": "−2", "unpaired_electrons": 0, "lowest_of_the_charges_tried_at_fermi_levels": "above 1.77 eV", "formation_energy_in_r2scan_ev": 5.05, "correction_included_in_hse06_ev": 0.23, "bonds_of_the_added_Lu": "O at 2.07, O at 2.09, O at 2.12, O at 2.14, O at 2.17 Å", "unpaired_electrons_tried_in_either_method": [0], "starts": {"HSE06": 2, "r²SCAN": 8}, "largest_force_ev_per_angstrom": 0.01, "relaxed_positions_of_atoms_that_moved_over_0.15_angstrom": {"O8": [10.11, 10.85, 2.88], "O18": [5.46, 8.67, 5.15], "O23": [8.49, 1.72, 3.12], "O24": [10.21, 2.38, 7.37], "O25": [7.47, 8.16, 3.5], "O35": [7.15, 10.57, 2.47], "O41": [7.76, 4.55, 3.57], "O50": [6.65, 10.77, 4.99], "O65": [1.14, 2.15, 5.67], "O67": [6.61, 6.22, 5.14], "O72": [10.23, 0.87, 5.22], "Lu105": [8.81, -0.11, 4.07]}}]}